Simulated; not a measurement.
{"formula": "SrAg2Te2", "space_group": "C2/c", "property": "effective masses", "method": {"name": "r²SCAN+rVV10 without spin–orbit coupling or phonons, as the bare bands' conductivity masses, averaged over each edge's carriers at 300 K", "program": "The DFT code and BoltzTraP2 26.3.1", "known_error": "In our tests against HSE06 with spin–orbit coupling, r²SCAN's mean masses were 8% off for the electrons of 12 semiconductors and 13% off for the holes of nine, which were mostly too light."}, "notes": ["A carrier's mass is the harmonic mean over directions.", "The distance to the next band is the least at one k-point, among the states within 0.1 eV of the edge.", "Spin–orbit coupling on its heavy atoms can change the masses markedly.", "Coordinates of k are in the reciprocal axes of the conventional cell.", "The remaining notes are on the crystal's structure and ground state.", "r²SCAN+rVV10 puts Cu's and Ag's filled d levels too high, so such a compound's gap is typically 0.6 to 1.1 eV too narrow, and can close."], "caution": "Some of these results are doubtful; see the notes after them.", "values": {"electron_mass_mₑ": 0.39, "electron_masses_by_direction_mₑ": {"at 11° from [101]": 0.25, "at 25° from a": 0.48, "along b": 0.66}, "electron_density_of_states_mass_mₑ": 0.68, "effective_density_of_conduction_states_at_300_K_per_cm3": 1.4e+19, "conduction_bottom_at": "near k = (0.44, 0, 0)", "distance_to_the_next_conduction_band_eV": 0.27, "hole_mass_mₑ": 0.55, "hole_masses_by_direction_mₑ": {"at 8° from [101]": 0.24, "along b": 1.4, "at 26° from [10−1]": 1.6}, "hole_density_of_states_mass_mₑ": 0.77, "effective_density_of_valence_states_at_300_K_per_cm3": 1.7e+19, "valence_top_at": "Γ", "distance_to_the_next_valence_band_eV": 0.5}, "structure": {"cell": {"a": 4.96, "b": 18.001, "c": 6.793, "beta": 91.13}, "sites": [["Ag", "8f", 0.2527, 0.0596, 0.1347], ["Sr", "4e", 0, 0.3113, 0.25], ["Te", "4e", 0, 0.6893, 0.25], ["Te", "4e", 0, 0.9301, 0.25]], "relaxed_in": "r²SCAN+rVV10", "starting_structure": "a calculated one from the Alexandria database"}, "ground_state": {"method": "r²SCAN+rVV10", "program": "dft", "energy_above_hull_meV_per_atom": 92, "magnetic_order": "none"}, "notes_on_the_results": {"notes": ["HSE06 puts the conduction bottom at Γ, so the electrons' masses may differ from these.", "The remaining notes are on the crystal's structure and ground state.", "Another structure of this formula, one from OQMD in space group P-3m1, lies 71 meV per atom below the crystal."]}, "run_times": {"this_property": ["r²SCAN+rVV10 single point with band energies, 6 runs (10 atoms, 36 k-points): from 9 s (bands at 56 k-points) to 26 s (bands at 320 k-points) on 16 vCPUs (Intel Xeon), summing to 1.9 min.", "r²SCAN+rVV10 single point with band energies (10 atoms, 36 k-points, bands at 1 k-point): 16 s on 4 vCPUs (Intel Xeon).", "BoltzTraP2, band interpolation and Boltzmann transport (10 atoms, 4 bands, 841 irreducible k-points): 24 s on 4 vCPUs (AMD EPYC).", "Together these used 33 vCPU-minutes."]}}